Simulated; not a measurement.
{"formula": "Gd2Ir3Ge5", "space_group": "Ibam", "property": "plasma frequency and Fermi velocity", "method": {"name": "r²SCAN", "program": "The DFT code and BoltzTraP2 26.3.1", "known_error": "In our tests on 28 metals, its plasma frequencies missed the measured ones by 13% in the median and were mostly too high, most of all in the magnets Fe and FeSn, at 1.7 and 2.6 times the measured."}, "notes": ["BoltzTraP2 interpolated the bands from 1718 irreducible k-points. The sums over the Fermi surface are at 300 K, without spin–orbit coupling. The plasma frequency is Drude's, unscreened. All electrons are taken to have one mean free path λ, which isn't calculated. Correlations that make electrons heavier are left out.", "These are the figures of the magnetic order that is given, and can change much with that order.", "The remaining notes are on the crystal's structure and ground state.", "r²SCAN can choose the wrong magnetic order in a metal."], "caution": "The crystal's structure or ground state is in some doubt; see the notes after the results.", "structure": {"cell": {"a": 10.201, "b": 11.777, "c": 6.02}, "sites": [["Gd", "8j", 0.2264, 0.3665, 0], ["Ir", "4a", 0, 0, 0.25], ["Ir", "8j", 0.1112, 0.6419, 0], ["Ge", "4b", 0.5, 0, 0.25], ["Ge", "8g", 0, 0.2241, 0.25], ["Ge", "8j", 0.1608, 0.0989, 0]], "relaxed_in": "r²SCAN", "starting_structure": "a calculated one from the Open Quantum Materials Database"}, "values": {"plasma_frequency_eV": 2.28, "rms_fermi_velocity_1e5_m_per_s": 3.29, "resistivity_times_mean_free_path_1e-16_ohm_m2": 34.8, "lowest_plasma_frequency_eV": 2.24, "highest_plasma_frequency_eV": 2.35, "resistivity_times_mean_free_path_along_best_axis_1e-16_ohm_m2": 32.0, "resistivity_times_mean_free_path_along_worst_axis_1e-16_ohm_m2": 38.3}, "ground_state": {"method": "r²SCAN", "program": "dft", "energy_above_hull_meV_per_atom": 0, "magnetic_order": "antiferromagnetic", "kind_of_order_is_decided_in_this_method": false}, "notes_on_the_results": {"notes": ["The plasma frequency is 2.35 eV along c, 2.25 along b and 2.24 along a, with a root mean square of 2.28. On their own k-mesh, these sums have 0.33 states per eV and atom at the Fermi level.", "The resistivity times λ is 32.0 × 10⁻¹⁶ Ω m² along c, 34.6 along b and 38.3 along a, with a harmonic mean of 34.8.", "The remaining notes are on the crystal's structure and ground state.", "The magnetic order is undecided, since the lowest states are too close to rank with confidence."]}, "run_times": {"this_property": ["r²SCAN single point with band energies, 13 runs (20 atoms, 288 k-points, spin-polarised): from 1.7 min (bands at 51 k-points) to 6.4 min (bands at 320 k-points) on 16 vCPUs (AMD EPYC), summing to 58 min.", "BoltzTraP2, band interpolation and Boltzmann transport, 5 runs (20 atoms, 12 bands): from 3 s (51 irreducible k-points) to 20 s (1,718 irreducible k-points) on 4 vCPUs (AMD EPYC), summing to 37 s.", "Together these used 15 vCPU-hours."]}}